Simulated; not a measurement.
{"formula": "PbVO3Cl", "space_group": "Pnma", "property": "relaxed structure and ground state", "method": {"name": "rVV10", "program": "VASP 6.6.1", "in_general": "The crystal is relaxed with density functional theory in VASP, a plane-wave PAW code, using rVV10, a nonlocal van der Waals functional, with spin. DFT starts from a learned potential's guess (PET-MAD or PET-OMat) where that lies near the starting structure, and from the starting structure too where the guess goes far. A few collinear magnetic orders are tried wherever a moment survives, and the relaxation keeps the starting symmetry unless such an order lowers it. All this is at 0 K, for perfectly ordered crystals, without zero-point energy, spin–orbit coupling or a Hubbard U. VASP gives the energies, forces and stresses, and our own optimiser moves the atoms and the cell, with the stress corrected for the finite cutoff.", "caveats": ["Spin–orbit coupling, which is left out, may narrow this gap. In our tests on 186 insulators with lead, pooled over methods from PBE and r²SCAN to hybrids and G₀W₀, it took 0.3 eV off the gap in the median, and up to 1.4."]}, "structure": {"cell": {"a": 10.154, "b": 5.325, "c": 7.201}, "sites": [["Pb", "4c", 0.1749, 0.25, 0.1025], ["V", "4c", 0.0272, 0.25, 0.5698], ["O", "4c", 0.1384, 0.25, 0.7342], ["O", "8d", 0.0903, 0.0057, 0.3889], ["Cl", "4c", 0.3928, 0.25, 0.4443]], "relaxed_in": "rVV10", "starting_structure": "a measured one from the Crystallography Open Database", "before_relaxation": {"space_group": "Pnma", "cell": {"a": 10.022, "b": 5.287, "c": 7.171}, "sites": [["Pb", "4c", 0.1701, 0.25, 0.1154], ["V", "4c", 0.0274, 0.25, 0.5681], ["O", "4c", 0.1401, 0.25, 0.7284], ["O", "8d", 0.0892, 0.0084, 0.3867], ["Cl", "4c", 0.3951, 0.25, 0.447]]}}, "values": {"volume_Å3_per_atom": 16.22, "density_g_per_cm3": 5.83, "formation_energy_eV_per_atom": -2.075, "band_gap_eV": 1.99, "least_direct_gap_eV": 2.11, "magnetic_order": "none"}, "measured": ["Measured at 153 K: a = 10.022 Å, b = 5.287 Å and c = 7.171 Å (Sahin and Emirdag-Eanes, Zeitschrift für Kristallographie - New Crystal Structures 222, 159, 2007; COD 8102966). The relaxed volume is 2.5% larger. In the measured cell, the relaxed fractional coordinates put every atom within 0.11 Å of its measured place."], "notes_on_the_results": {"notes": ["Relaxed PbVO₃Cl: space group Pnma, 24 atoms in the primitive cell, 16.22 Å³ per atom, 5.83 g/cm³", "Neighbours: Pb has 3 O (2 at 2.59 and 1 at 2.68 Å) and 4 Cl (1 at 2.88, 2 at 2.98 and 1 at 3.31 Å) [4 more O at 3.15 to 3.40 Å]. V has 5 O (1 at 1.64, 2 at 1.83 and 2 at 1.95 Å) [VO₅ square pyramid]. O1 has 1 V at 1.64 Å and 1 Pb at 2.68 Å (V–O–Pb 144°). O2 has 2 V at 1.83 and 1.95 Å (100° apart) and 1 Pb at 2.59 Å. Cl has 4 Pb (1 at 2.88, 2 at 2.98 and 1 at 3.31 Å). The shortest V–V distance is 2.90 Å and Pb–V 3.68 Å.", "The strongest bonds, judged by their lengths, form a three-dimensional network, which would be layers without the Pb–Cl bonds of 3.31 Å or more.", "DFT ends in this structure both from the starting structure and from a learned potential's guess.", "Formation energy: −2.075 eV per atom, from fcc Pb (space group Fm-3m), bcc V (space group Im-3m), O₂ molecules and Cl₂ molecules.", "Magnetism: no moments survive from a start with parallel spins.", "Band gap (rVV10): 1.99 eV, indirect, from the zone-boundary point k = (0, 0.5, 0.5) to a point near k = (0, 0, 0.47). The least direct gap is 2.11 eV, at a point near k = (0.16, 0.01, 0.01). Spin–orbit coupling, which is left out, may narrow this gap. In our tests on 186 insulators with lead, pooled over methods from PBE and r²SCAN to hybrids and G₀W₀, it took 0.3 eV off the gap in the median, and up to 1.4. Here k is in the reciprocal axes of the conventional cell."]}, "run_times": {"this_calculation": ["The learned potential PET-OMat, first guess at the structure, which DFT may not use (24 atoms): 11 s on 4 vCPUs (AMD EPYC).", "VASP, rVV10 single point, 2 runs (24 atoms, spin-polarised, light settings): 2.8 min (18 k-points) and 3.0 min (12 k-points) on 32 vCPUs.", "The learned potential PET-OMat, finite-difference Hessian to precondition DFT's relaxation, 3 runs (24 atoms): 11 to 13 s each on 4 vCPUs (AMD EPYC), summing to 35 s.", "VASP, rVV10 relaxation, 3 runs (24 atoms): from 5.1 min (48 k-points, 3 steps) to 12 min (12 k-points, 8 steps) on 32 vCPUs, summing to 24 min.", "VASP, rVV10 single point with band energies (24 atoms, 36 k-points, bands at 183 k-points): 14 min on 32 vCPUs (AMD EPYC).", "Together these used 23 vCPU-hours."]}}